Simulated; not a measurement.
{"formula": "Mg3Al2Si3O12", "space_group": "Ia-3d", "property": "an insulator's quasiparticle gap, as photoemission measures it", "method": {"name": "G₀W₀, starting from the crystal as relaxed in r²SCAN", "program": "dft", "settings": {"start": "r²SCAN"}, "as_run": ["G₀W₀ from r²SCAN, by the DFT code, on the structure that r²SCAN relaxed in the DFT code, with the screening's full dependence on frequency and without spin–orbit coupling or phonons."], "by_quantity": ["band gap, least direct gap: G₀W₀ from r²SCAN"], "in_general": "One step of many-body perturbation theory corrects a starting functional's band edges for screened exchange and correlation. Excitons, phonons and spin–orbit coupling, which usually lower absorption edges, are left out. Started from r²SCAN it averaged 0.1 eV above 24 simple solids' measured gaps, and started from HSE06 0.3, scattering by 0.2. From r²SCAN, shallow filled d levels left gaps too narrow, by 1.4 eV in CuCl and 0.5 in ZnO, probably partly because our basis is incomplete. The DFT code calculates the quasiparticle levels. Our own scripts extrapolate them in plane waves and k-points, interpolate the corrections onto the crystal's denser bands, and for heavy atoms may estimate spin–orbit coupling from its effect in r²SCAN.", "caveats": ["Leaving out phonons usually makes such a gap too wide, but G₀W₀ itself can fall short here, and the two errors then partly cancel: against measured gaps with the phonons' narrowing removed, G₀W₀ from r²SCAN was 0.3 eV too narrow in MgO and 0.9 in LiF.", "Those differ slightly, which adds to the error of any difference between the runs, and can by itself fail a check."]}, "notes": ["G₀W₀ from r²SCAN, by the DFT code, on the structure that r²SCAN relaxed in the DFT code, with the screening's full dependence on frequency and without spin–orbit coupling or phonons.", "Leaving out phonons usually makes such a gap too wide, but G₀W₀ itself can fall short here, and the two errors then partly cancel: against measured gaps with the phonons' narrowing removed, G₀W₀ from r²SCAN was 0.3 eV too narrow in MgO and 0.9 in LiF."], "values": {"band_gap_by_G₀W₀_from_r²SCAN_in_eV": 8.65, "least_direct_gap_by_G₀W₀_from_r²SCAN_in_eV": 8.7, "excess_of_the_least_direct_gap_over_the_band_gap_by_G₀W₀_from_r²SCAN_in_eV": 0.06}, "structure": {"cell": {"a": 11.449}, "sites": [["Mg", "24c", 0.125, 0, 0.25], ["Al", "16a", 0, 0, 0], ["Si", "24d", 0.375, 0, 0.25], ["O", "96h", 0.033, 0.5506, 0.3467]], "relaxed_in": "r²SCAN", "starting_structure": "a measured one from the Crystallography Open Database"}, "notes_on_the_results": {"notes": ["Band gap by G₀W₀: 8.65 eV, indirect, from H to Γ. The least direct gap is 8.70 eV, at Γ. Other k-points, in another valley or along a flat band, lie so near an edge in energy that whether the gap is direct is too close to tell. Taken at face value, the valence band is 0.03 eV lower at a point near k = (0.5, 0.1, 0) than at H. Here k is in the reciprocal axes of the conventional cell.", "In r²SCAN, G₀W₀'s two edge states lie 6.04 eV apart. With bare exact exchange in place of r²SCAN's exchange and correlation they would lie 15.9 eV apart, so screening takes back 7.3 eV. The quasiparticles' weights Z are 0.82 at the top and 0.87 at the bottom.", "Convergence: 8 k-points, with the screening and the empty bands cut off at 100 eV, give an unconverged 8.07 eV. Extrapolating the mesh, from 2 and 8 points, changes that by −0.01 eV. Extrapolating the basis, by runs with harder PAW files and cutoffs of up to 260 eV on a coarser mesh, and by a remainder that is fitted to higher cutoffs in small cells, changes it by +0.59 eV. The numerical error is about ±0.09 eV, mostly from the basis."], "on_the_method": {"caveats": ["The numerical error is about ±0.09 eV, mostly from the basis."], "uncertainty_of_the_calculation": {"band gap": "0.09 eV"}}}, "run_times": {"this_calculation": ["G₀W₀@r²SCAN quasiparticle energies with their ground state, 2 runs (80 atoms, 1,944 bands, 100 eV screening cutoff): 58 s (2 k-points) and 1.7 min (2×2×2 k-mesh) on 16 vCPUs (Intel Xeon).", "G₀W₀@r²SCAN quasiparticle energies with their ground state (80 atoms, 1 k-point, 1,944 bands, 100 eV screening cutoff): 36 s on 4 vCPUs (AMD EPYC).", "G₀W₀@r²SCAN quasiparticle energies with their ground state (80 atoms, 1 k-point, 2,105 bands, 105 eV screening cutoff): 3.8 min on 16 vCPUs (AMD EPYC).", "G₀W₀@r²SCAN quasiparticle energies with their ground state, 2 runs (80 atoms, 1 k-point): 5.2 min (3,883 bands, 165 eV screening cutoff) and 81 min (7,415 bands, 260 eV screening cutoff) on 60 vCPUs (AMD EPYC).", "Together these used 88 vCPU-hours."]}}